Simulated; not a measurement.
{"formula": "LiScPd2", "space_group": "P4/mmm", "property": "optical response and colour of a metal", "method": {"name": "r²SCAN", "program": "dft", "known_error": "In our tests on 21 metals, its reflectance near 633 nm missed the measured one by 4 percentage points in the median, but by 19 to 28 in copper, TiN and AuAl₂, and in an earlier test by 38 in VN."}, "notes": ["The spectrum is that of independent particles, without local fields or spin–orbit coupling. The free electrons' damping isn't calculated, but taken as 0.1 eV. The transitions between bands are smeared by 0.1 eV, and their lifetimes, which would smooth peaks and dips, are left out.", "A reflectance is a flat surface's at normal incidence, and the colour is that of its mirror reflection in daylight. They and ε are means over polarisations. The film is free-standing and has that mean ε, and the sunlight is AM1.5G. The sphere is far smaller than the wavelength, and a value for a range is a mean over photon energy.", "The lowest plasmon is taken as the first energy at which ε₁ rises through zero with an ε₂ under 2, or under 5 if that zero is sharp. The strongest peak of energy loss can lie far higher. Over 8 eV ε₁ often grazes zero, so the plasmon can be many eV wide, and another zero could have counted. Its energy hasn't been tested against measurement."], "caution": "The crystal's structure or ground state is in some doubt; see the notes after the results.", "values": {"unscreened_plasma_energy_of_free_electrons_eV": 5.11, "least_unscreened_plasma_energy_over_polarisations_eV": 4.79, "polarisation_of_plasmon_and_onset": "along c", "lowest_plasmon_eV": 9.36, "interband_onset_eV": null, "reflectance_percent": {"450 nm": 52, "550 nm": 53, "633 nm": 55, "650 nm": 56}, "permittivity_at_633_nm": {"ε1": -5.1, "ε2": 14}, "interband_ε2": {"0.5 eV": 58, "0.75 eV": 45, "1 eV": 34, "1.25 eV": 20, "1.5 eV": 15, "2 eV": 13, "3 eV": 7.5, "5 eV": 10}, "plasmonic_quality_−ε1/ε2_at_633_nm": 0.37, "colour_CIELAB": {"L*": 78, "a*": 1, "b*": 1, "C*": 2}, "sunlight_absorbed_by_an_opaque_piece_percent": 38, "daylight_through_a_10_nm_film_percent": 33, "width_of_hyperbolic_range_eV": 0.0, "absorption_of_a_small_sphere_in_water_um2_per_um3": {"400 to 700 nm": 24, "700 to 1350 nm": 6.5}, "mean_interband_ε2_from_800_to_2500_nm": 33}, "structure": {"cell": {"a": 3.256, "c": 5.884}, "sites": [["Li", "1a", 0, 0, 0], ["Sc", "1b", 0, 0, 0.5], ["Pd", "2h", 0.5, 0.5, 0.2384]], "relaxed_in": "r²SCAN", "starting_structure": "a calculated one from the Alexandria database"}, "ground_state": {"method": "r²SCAN", "program": "dft", "energy_above_hull_meV_per_atom": 0, "magnetic_order": "none"}, "notes_on_the_results": {"notes": ["The free electrons' plasma energy is 5.11 eV (4.8 across c and 5.7 along c). The plasmon is given for light polarised along c, where the crystal conducts best. That polarisation's ε₁ first rises through zero at 3.73 eV, but with an ε₂ of 6.6 that is too damped to count as a plasmon. The lowest zero that is sharp, or has little loss, is the plasmon at 9.36 eV.", "Up to 8 eV, the mean ε₂ of the transitions between bands has a local peak of 10 at 4.9 eV. For light polarised along c, the ε₂ of the transitions between bands is already over 1 at 0.3 eV, the lowest energy that is looked at, so no onset is given. A clear window, in which it stays under 1 just above the plasmon, is looked for only where the plasmon lies under 5 eV.", "At 633 nm, by axis, ε is −2.3 + 12i across c and −11 + 16i along c. Depending on the polarisation, it reflects 50% across c and 66% along c, a contrast of 16 points.", "Between 0.5 and 5 eV, a small sphere of it in water absorbs with its most prominent peak at 3.12 eV, where its cross-section for each volume is 44 μm² per μm³ and ε is −1.7 + 6.2i for the polarisation that absorbs most. The sphere's plasmon needs ε₁ near −3.5 and a small ε₂.", "From 3.34 eV to 3.72 eV, ε₁ is negative for one polarisation and positive for another, and that is the widest of several such stretches. But to count as hyperbolic it has to be larger in size than ε₂ in both, and no such range is 0.05 eV wide. Within that stretch it comes nearest at 3.42 eV, where ε is 0.51 + 6.7i across c and −0.49 + 6.4i along c.", "The remaining notes are on the crystal's structure and ground state.", "Learned potentials relaxed some other structures of this formula and put them higher, and DFT didn't calculate them, so one may still be lower."]}, "run_times": {"this_property": ["r²SCAN single point with independent-particle optics (4 atoms, 968 k-points, 484-point k-mesh for the optics, 61 bands, k·p interpolation between the k-points): 41 s on 4 vCPUs (Intel Xeon)."]}}